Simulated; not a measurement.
{"series": "Knocking atoms off bare amorphous HfO₂, then modified (added HBr: 6 in the cell, or 5.0 per nm²), along the normal", "what_changes": "the kicked atoms", "about": "These values are gathered from the members' own records, and the series may have further members that aren't given here. A pair of members is compared in the methods that have both. The methods disagree on it if two put it in opposite orders, each by more than any stated margin, and it's otherwise too close to tell if one is within that margin. Signs are counted likewise. A percentage is null where the mean size is within the margin. Agreement between methods doesn't show that they're right.", "quantities": [{"quantity": "the least kick that takes it off, in eV", "methods_and_checks": ["Molecular dynamics in r²SCAN in VASP, on few k-points, with each threshold found to within 3%. Where surfaces are compared, each has one site, chosen for its few bonds to the host, and beside a foreign atom if any is. It needn't be the easiest site. A group's atoms all get the same velocity, and the threshold for a recoil of just one of them could be quite different. A sample was searched again in other functionals. Three thresholds in r²SCAN were checked against electron-beam damage. A threshold's largest part is the energy to free an atom, which was checked by 24 elements' cohesive energies, without zero-point or spin–orbit terms. In r²SCAN those are a mean of 0.36 eV (6%) off, and the differences between elements 0.51 eV (25%), of which 94% have the right sign. The three thresholds meet the marks that were set beforehand, and those differences miss theirs, of 20%. Neither check has a surface of this sort, so it's unchecked."], "members": [{"member": "HfBr from atom 63, with 5 bonds to Br and O", "note": "HfBr(OH)₃ leaves. It probably has to squeeze past another atom. Its own record lists doubts.", "r²SCAN": 16.3}, {"member": "HfBr from atom 82, with 6 bonds to Br, Hf and O", "note": "HfBr₂O(OH) leaves. Its own record lists doubts.", "r²SCAN": 20.5}, {"member": "H₂O from atom 90, with 1 bond to Hf", "note": "It probably has to squeeze past another atom. Its own record lists doubts.", "r²SCAN": 4.0}]}, {"quantity": "the frozen removal energy, in eV", "methods_and_checks": ["In VASP, on few k-points. The energy to take the kicked atoms far away with every atom frozen, theirs and the slab's, as single points on the r²SCAN structure. The slab and the free atoms are each neutral, and each the lowest that a few starting spins led to. The other methods start from r²SCAN's electronic states, and only rVV10 has long-range dispersion. Nothing relaxes, so it's more than a desorption energy. It can't be measured."], "members": [{"member": "HfBr from atom 63, with 5 bonds to Br and O", "note": "Its own record lists doubts.", "r²SCAN": 18.84, "r²SCAN+rVV10": 19.23, "PBEsol": 18.68, "RPBE": 16.49, "HSE06": 18.95}, {"member": "HfBr from atom 82, with 6 bonds to Br, Hf and O", "note": "Its own record lists doubts.", "r²SCAN": 20.09, "r²SCAN+rVV10": 20.54, "PBEsol": 19.86, "RPBE": 17.43, "HSE06": 20.16}, {"member": "H₂O from atom 90, with 1 bond to Hf", "note": "Its own record lists doubts.", "r²SCAN": 1.56, "r²SCAN+rVV10": 1.78, "PBEsol": 1.54, "RPBE": 0.69, "HSE06": 1.33}], "agreement": {"margin": 0.1, "all methods": {"on_each_member's_sign": {"agree": 3, "disagree": 0}, "on_each_pair's_order": {"agree": 3, "disagree": 0}}, "r²SCAN+rVV10 against r²SCAN": {"on_each_member's_sign": {"agree": 3, "disagree": 0}, "on_each_pair's_order": {"agree": 3, "disagree": 0}, "mean_difference": 0.353, "mean_absolute_difference_as_percent_of_the_mean_size": 2.6, "mean_absolute_difference_in_changes_between_members_as_percent_of_their_mean_size": 1.2}, "PBEsol against r²SCAN": {"on_each_member's_sign": {"agree": 3, "disagree": 0}, "on_each_pair's_order": {"agree": 3, "disagree": 0}, "mean_difference": -0.137, "mean_absolute_difference_as_percent_of_the_mean_size": 1.0, "mean_absolute_difference_in_changes_between_members_as_percent_of_their_mean_size": 1.1}, "RPBE against r²SCAN": {"on_each_member's_sign": {"agree": 3, "disagree": 0}, "on_each_pair's_order": {"agree": 3, "disagree": 0}, "mean_difference": -1.96, "mean_absolute_difference_as_percent_of_the_mean_size": 14.5, "mean_absolute_difference_in_changes_between_members_as_percent_of_their_mean_size": 9.7}, "HSE06 against r²SCAN": {"on_each_member's_sign": {"agree": 3, "disagree": 0}, "on_each_pair's_order": {"agree": 3, "disagree": 0}, "mean_difference": -0.0167, "mean_absolute_difference_as_percent_of_the_mean_size": 1.0, "mean_absolute_difference_in_changes_between_members_as_percent_of_their_mean_size": 1.8}}}]}